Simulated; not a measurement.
{"fragment": "Si2H6", "formula": "Si2H6", "covered_by": "O*, 12 in the cell, or 8.9 a nm²", "face": "Ru(10-15)", "about": "Part of a network of reactions for the thermal atomic layer deposition of Ru on itself. The slab was cut from the crystal at rev-vdW-DF2's lattice (a = 2.711, c = 4.276 Å), and is 7.2 Å thick, with its lowest 50% of atoms held. It has narrow (0001) terraces, between steps of both close-packed sorts. In rev-vdW-DF2's tests of this slab with Cl, CO and an adatom, a finer k-mesh than the energies' moved an energy of adsorption by up to 0.01 eV (0.6%), a wider cell (where the site was the same) by 0.01 eV (0.6%), and more held layers by 0.13 eV (7.0%), where the percentages are of those energies' mean size.", "method": "Plane-wave PAW DFT in our DFT code. rev-vdW-DF2 made the structures and vibrations, from starts that learned potentials proposed, and r²SCAN+rVV10, optB88-vdW and RPBE are single points on those structures. optB88-vdW is close kin to rev-vdW-DF2, so their agreement shows little. RPBE has no dispersion, so it binds large fragments too weakly, to the slab and to each other. A star marks what is adsorbed. Energies are electronic, with no zero-point energy unless they say so. PET-MAD ran with D3 dispersion. The slab is Ru80, with its lowest 40 atoms held, in a cell of 1.35 nm² by 27.5 Å, with a dipole correction. Its k-mesh is 2×2 shifted for structures and 3×3 for energies, which are extrapolated from a Gaussian smearing of 0.2 eV. Each energy had a search for lower electronic states. rev-vdW-DF2's also tested for a magnet, and the other methods have spin only where it found one. In a bond or a structure the slab's atoms are marked (s) and the layer's (l), and z is from the slab's highest atom under the layer alone. Atoms count as bonded within 1.22 times the sum of their covalent radii plus 0.1 Å, and hollows of different stacking aren't told apart. Wavenumbers are with the slab held still, so by the reduced mass the stretch of a bond to one of its atoms is too low, by up to about half where that atom is much the lighter. The layer is held still too, so the stretch of a heavy atom's bond to one of its light atoms can be several times too low. The layer's copies are spectators, and whatever the equation names is added to them. Every structure has that same count, which stay whole on the slab but are arranged anew, and its energy is taken against the layer alone, as its own search arranged it, which needn't be the lowest way. What is added can squeeze the spectators into the rest of a small cell, which can cost more than on a wide face at this coverage. Only a metal atom that is added, bare or in a complex, may bond to spectators, and not if one of its ligands is their like. Any other bond to one counts as another species, and so as another step. Whether such a layer would form, or last at a process's temperature, isn't tested here.", "the_layer_alone_in_rev-vdW-DF2": {"copies_by_their_bonds": {"O to 3 Ru": 8, "O to 2 Ru": 4}}, "known_errors": ["Against 9 binding energies of H, O and small molecules on Ru, Rh and Ir, derived from measurements, the mean absolute error was 0.33 eV (29% of the mean size) in rev-vdW-DF2, 0.49 (43%) in r²SCAN+rVV10, 0.33 (29%) in optB88-vdW and 0.29 (25%) in RPBE. In rev-vdW-DF2, all of them were too strong. RPBE's error is mostly that of NH₃ and two alkanes, which it binds too weakly or not at all. In rev-vdW-DF2, 7 differences between them of over 0.2 eV (0.61 on average) were 25% off, and 100% had the right sign. So rev-vdW-DF2 missed our pass mark (0.2 eV and 25%, with differences under 50% off and 85% right in sign). Trends between faces are barely tested. No measured case had a halogen, a precursor or a large ligand, or was on Mo or a compound.", "That check is of clean faces. Among spectators only two values were checked, water's binding among O on Ru and CO's barrier to burning among O on Rh (with 0.44 of a layer, against the measured 0.5), and the mean absolute error was 0.18 eV (20% of the mean size) in rev-vdW-DF2, 0.33 (37%) in r²SCAN+rVV10, 0.18 (21%) in optB88-vdW and 0.27 (30%) in RPBE. These are too few for a pass.", "A lower arrangement may exist. A fragment that is no step's reactant has seldom had such a start.", "Of 161 random states and tops on covered faces, a search twice as long from another seed found one lower by over 0.1 eV for 29 (18%), by 1.12 eV at most, and only a higher one for 25. It found one for 1 of the 2 that had none.", "In 14 random cases with no spin in the narrower cells, VASP's r²SCAN+rVV10 gave the saddles' heights over their two ends within 0.008 eV of this program's on average (1.0% of their mean size), and 0.04 eV at worst."], "search": "The learned potential PET-MAD relaxed 56 starts, and then 32 changes to the lowest. The starts brought the free molecule down onto the layer or into a hole in it, so a lower form may lie behind a barrier. Some were set aside, as it broke up (19 starts); it bonded to a spectator (1 start). Another learned potential relaxed the lowest again. DFT relaxed 7 of the proposed structures.", "reaction": "Si2H6(g) → Si2H6*", "its_energy_eV": {"covered": {"rev-vdW-DF2": -1.15, "r²SCAN+rVV10": -1.4, "optB88-vdW": -1.1, "RPBE": 0.03, "range": "1.43 eV, 155% of their mean size (0.30 eV without RPBE)", "signs": "too near zero to tell"}}, "entrance": "PET-MAD pressed the molecule through the layer onto the slab and lifted it off in several ways, and DFT relaxed only the highest point of the lowest one or two, with the height of its centre held and springs that keep its bonds from stretching far, which can raise it. A point whose layer then moved by over 0.8 Å is passed over, so the easiest way in may be lower. It lay 3.5 Å from the slab, and at -0.26 eV against the free molecule in rev-vdW-DF2. So no clear barrier over the gas was seen, but the potential may hide one further in.", "in_rev-vdW-DF2": {"bonded": "Si to 1 Ru (×2); H to 1 Ru (×2)", "bonds_to_the_slab_Å": {"Si1–Ru(s)": [2.6], "H2–Ru(s)": [1.7], "Si5–Ru(s)": [2.58], "H8–Ru(s)": [1.7]}, "own_bonds_Å": {"Si1–H2": 1.71, "Si1–H3": 1.49, "Si1–H4": 1.49, "Si1–Si5": 2.33, "Si5–H6": 1.49, "Si5–H7": 1.49, "Si5–H8": 1.72}, "bader_charge_e": 0.35, "bader_charges_e": {"Si1": 1.77, "H2": -0.38, "H3": -0.6, "H4": -0.61, "Si5": 1.76, "H6": -0.61, "H7": -0.6, "H8": -0.37}, "work_function_eV": {"the_layer_alone": 6.38, "with_it": 5.88}, "wavenumbers_cm-1": "72 80 83 98 150 366 423 430 468 525 617 627 703 709 877 893 966 1006 1617 1630 2141 2146 2172 2179", "to_the_nearest_spectators_Å": ["H2–O(l) 2.11", "H8–O(l) 2.11", "Si5–O(l) 3.04"], "structure_Å": "Si1 0.00 0.00 2.27; H2 0.06 -1.01 0.90; H3 -1.32 -0.63 2.57; H4 1.05 -0.53 3.19; Si5 -0.25 2.32 2.26; H6 0.66 3.07 3.18; H7 -1.68 2.66 2.55; H8 -0.41 3.34 0.88; Ru(s) 1.10 -0.08 -0.08; Ru(s) 0.81 2.64 -0.07; O(l) -1.63 -1.75 -0.13; O(l) -2.22 3.67 -0.13; O(l) 2.21 1.41 0.72"}, "notes": ["On the clean face it relaxed to SiHSiH* + 4 H*."], "doubts": ["Some of these results are doubtful; see the notes after them."], "notes_on_the_results": {"doubts": ["On PET-MAD 20 of 56 starts of Si2H6* broke up, so it may split where it reaches the slab, as most of those starts put it in a ready hole in the layer. Its state is only the lowest that stayed whole."]}, "run_times": ["a search for a fragment's layers with the learned potential PET-MAD (112 atoms): 3,385 s on 16 vCPUs (AMD EPYC).", "anneals by molecular dynamics, and relaxations with a learned potential, and not DFT (92 atoms): 122 s on one shared H100.", "relaxations with a learned potential, and not DFT, 2 runs (92 to 100 atoms): 2 s each on one shared H100.", "rev-vdW-DF2 relaxation of a slab in our DFT code, 11 runs (92 to 100 atoms): 61 to 1,072 s each on 16 vCPUs (AMD EPYC, Intel Xeon).", "rev-vdW-DF2 single point on a slab in our DFT code, with a search for lower electronic states, 6 runs (92 to 100 atoms): 103 to 1,105 s each on 16 vCPUs (AMD EPYC, Intel Xeon).", "a search for a fragment's poses with the learned potential PET-MAD (88 atoms): 256 s on 16 vCPUs (Intel Xeon).", "a search for a fragment's poses among spectators with the learned potential PET-MAD (100 atoms): 765 s on 16 vCPUs (AMD EPYC).", "r²SCAN+rVV10 single point on a slab in our DFT code, with a search for lower electronic states, 3 runs (92 to 100 atoms): 218 to 547 s each on 16 vCPUs (AMD EPYC, Intel Xeon).", "optB88-vdW single point on a slab in our DFT code, with a search for lower electronic states, 3 runs (92 to 100 atoms): 88 to 217 s each on 16 vCPUs (AMD EPYC, Intel Xeon).", "RPBE single point on a slab in our DFT code, with a search for lower electronic states, 3 runs (92 to 100 atoms): 62 to 114 s each on 16 vCPUs (AMD EPYC, Intel Xeon).", "rev-vdW-DF2 force constants of an adsorbate by finite differences in our DFT code, 2 runs (100 atoms): 976 to 1,056 s each on 16 vCPUs (Intel Xeon).", "rev-vdW-DF2 relaxation with a molecule's height held in our DFT code, with the learned potential PET-MAD choosing the steps, 2 runs (100 atoms): 453 to 607 s each on 16 vCPUs (AMD EPYC, Intel Xeon)."]}